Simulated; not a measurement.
{"material": "amorphous Al₇₅Hf₁₀Zr₁₀La₅ oxide", "nominal_atomic_percent": {"Al": 28.85, "Hf": 3.85, "La": 1.92, "O": 61.54, "Zr": 3.85}, "how_its_cells_were_made": "The learned potential PET-MAD-S 1.6 cooled 6 melts of about 103 atoms (starting temperature 3000 to 3300 K) at 66 to 73 K/ps, with its pressure corrected to DFT's, to 45% of their starting temperature, and then to 300 K in a few ps. VASP, in r²SCAN+rVV10 without spin, then relaxed each glass's atoms and volume at 0 K. Springs kept the hot anions from pairing. So fast a quench leaves more disorder than a real glass has, and the composition may really crystallise or unmix.", "cell": "Number 3 of 6. One cell's values scatter about the glass's.", "atoms_in_the_cell": {"Al": 30, "Hf": 4, "La": 2, "O": 64, "Zr": 4}, "structure": {"method": "A learned potential's quench, last relaxed in r²SCAN+rVV10 by our DFT code.", "cubic_cell_side_angstrom": 10.822, "positions_angstrom": {"Al": [[10.45, 8.44, 7.75], [3.57, 10.72, 7.87], [8.72, 10.53, 7.67], [8.16, 9.78, 4.67], [7.07, 7.41, 5.28], [0.27, 0.3, 1.26], [8.59, 2.83, 8.33], [10.38, 5.37, 7.76], [2.56, 1.59, 10.17], [3.96, 1.28, 2.07], [1.21, 6.48, 9.94], [7.12, 1.59, 5.68], [0.99, 2.72, 2.03], [4.56, 2.6, 6.2], [0.38, 10.47, 5.85], [2.54, 5.18, 6.19], [0.29, 3.5, 10.28], [10.35, 8.19, 4.37], [8.62, 1.28, 10.63], [6.41, 4.91, 9.5], [2.56, 1.02, 5.08], [2.47, 8.42, 6.03], [8.85, 9.34, 1.64], [3.34, 3.85, 3.51], [7.9, 6.55, 0.62], [10.82, 5.06, 4.7], [5.49, 4.24, 1.44], [7.76, 7.35, 8.32], [10.29, 1.87, 4.22], [0.03, 6.99, 1.93]], "Hf": [[4.22, 7.33, 8.42], [3.65, 4.19, 9.06], [7.63, 4.53, 6.1], [4.43, 6.7, 3.61]], "La": [[8.93, 4.18, 2.38], [5.62, 9.36, 0.18]], "O": [[0.2, 5.13, 9.39], [9.65, 6.91, 7.74], [1.28, 6.98, 0.75], [3.46, 2.66, 4.76], [7.04, 3.32, 9.14], [4.33, 4.97, 2.52], [7.74, 8.29, 0.79], [9.44, 6.19, 1.3], [8.22, 0.99, 8.76], [2.23, 0.2, 9.05], [3.04, 6.76, 6.71], [4.16, 2.24, 9.36], [8.59, 8.94, 8.32], [0.22, 3.54, 3.76], [2.06, 10.14, 5.57], [0.83, 8.09, 9.1], [0.2, 6.54, 3.71], [6.14, 0.81, 4.37], [9.51, 10.68, 0.59], [6.06, 7.96, 8.78], [6.41, 9.02, 5.0], [3.48, 3.92, 7.04], [8.34, 2.27, 1.3], [5.42, 2.55, 2.04], [10.48, 10.27, 7.44], [0.99, 1.67, 0.39], [7.93, 10.16, 2.9], [3.35, 9.01, 7.51], [1.27, 9.76, 1.08], [5.01, 8.19, 2.47], [9.69, 2.6, 9.74], [8.65, 7.98, 4.8], [9.03, 4.94, 4.79], [7.65, 6.15, 9.74], [5.21, 5.43, 8.32], [7.26, 6.51, 6.78], [3.35, 0.39, 3.57], [3.61, 8.27, 4.63], [4.99, 10.54, 8.92], [6.9, 0.66, 0.06], [8.93, 4.48, 7.75], [8.32, 2.6, 6.57], [2.77, 5.98, 9.3], [0.14, 1.27, 2.7], [3.54, 1.1, 6.6], [8.01, 0.02, 6.11], [0.56, 8.21, 6.01], [0.71, 5.05, 6.36], [10.03, 10.02, 4.62], [5.36, 10.8, 2.11], [2.8, 5.27, 4.45], [5.91, 1.65, 7.1], [0.17, 3.98, 1.15], [0.7, 1.37, 5.38], [10.16, 8.53, 2.49], [6.97, 5.23, 1.42], [5.06, 4.47, 10.6], [3.45, 0.61, 0.53], [3.69, 8.27, 10.2], [6.1, 6.23, 4.45], [1.94, 3.24, 9.66], [2.72, 2.77, 2.25], [6.09, 3.42, 5.45], [8.5, 1.98, 4.01]], "Zr": [[4.9, 9.82, 3.84], [2.05, 9.35, 10.23], [5.98, 1.41, 9.11], [7.02, 1.2, 2.5]]}}, "density": {"method": "The volume that VASP's r²SCAN+rVV10 gave after the learned potential's quench.", "known_error": "It was 4% from the measured density (root mean square) in 45 oxide glasses and dense films.", "g_per_cm3": 4.18}, "thermal_conductivity": {"method": "Calculated by the harmonic theory of Allen and Feldman, in r²SCAN+rVV10 without spin, by our plane-wave PAW DFT code. That relaxed the cell's atoms again at its volume, to 0.003 eV/Å, and found its force constants by perturbation theory, at 500 eV and Γ. They were interpolated to 4×4×4 wavevectors, with the long-ranged forces of the Born charges. A mode's diffusivity sums its couplings to the others by the heat flux, and we gave that sum's delta function a Gaussian's standard deviation of 1.4 meV, which is four spacings of the lower half of the modes. The modes have Bose–Einstein statistics, and the structure is frozen at every temperature. Anharmonicity, the long free paths of sound waves, any electrons' heat and a film's interfaces are left out.", "known_error": "It usually reads low, and it failed its check on films. For about 55 bulk oxide glasses at room temperature, it gave a median 0.8 of the measured value, and 0.65 to 1.1 for eight in ten. About a quarter of those were measured as diffusivities, which we multiplied by our own heat capacities. For 19 oxide and nitride films the median was 0.8 too, but that range was 0.5 to 1.6, and it predicted the changes between one laboratory's films no better than assuming none. In–Zn and In–Ga–Zn oxides read 0.45 to 0.75, and no oxide of Hf or Zr could be checked. Other temperatures are nearly unchecked, and the cold values can be much lower still, as Si₃N₄'s was at 100 K.", "at_300_k_w_per_m_k": 1.02, "along_x_y_and_z_at_300_k_w_per_m_k": [0.976, 1.12, 0.962], "by_temperature_w_per_m_k": {"100 K": 0.414, "150 K": 0.629, "200 K": 0.798, "250 K": 0.924, "300 K": 1.02, "400 K": 1.14, "500 K": 1.21, "600 K": 1.25}}, "dielectric_response": {"method": "Perturbation theory in r²SCAN+rVV10 by our DFT code, on a shifted 2×2×2 mesh, with the ions' part from the harmonic modes at Γ. One soft mode can dominate that part in a cell.", "known_error": "These weren't themselves checked against measurements. In 356 oxide cells both constants were a median 2% above those of a method in VASP, whose static constant erred by about 25% against measured oxides. That one was 1.6 to 1.8 times too high for five of nine films with much La or Zr, and only 0.4 to 0.6 of the four highest measured constants, those of Nb₂O₅, SrTa₂O₆, LaLuO₃ and a bismuth borate.", "electronic_dielectric_constant": 3.11, "static_dielectric_constant": 11.2, "mean_born_charges_e": {"Al": 2.79, "Hf": 4.34, "La": 3.96, "O": -1.98, "Zr": 4.45}}, "run_times": ["r²SCAN+rVV10 relaxation, perturbation theory with a field and Allen–Feldman sums in our DFT code (104 atoms): 473 s on 16 vCPUs (AMD EPYC)."]}